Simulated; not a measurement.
{"molecule": "AlMeI", "what": "The cross section and rate for the ionisation of iodo(methyl)aluminium by electrons, with its polarisability, in the gas", "formula": "CH3AlI", "ligands": {"Me": "methyl"}, "about": "Each species is calculated as one molecule in vacuum, in its lowest form found. Molecules are chosen to fill series, and some have never been made.", "series": ["The ions of MMeI, in the gas", "The ions of AlIX, in the gas", "The ions of AlMeX, in the gas", "The ions of AlMeₙI, in the gas", "The ions of AlMe₂₋ₙIₙ, in the gas", "The ions of AlMeIₙ, in the gas"], "method": {"structure": "The lowest form found of the neutral, a doublet, from starts that the learned potential OrbMol-v2 proposed. It was relaxed in ωB97X-D3(BJ), in PySCF.", "cross_section": "The binary-encounter-Bethe (BEB) model of Kim and Rudd (Phys. Rev. A 50, 3954), a formula with no fitted constant, on the binding and kinetic energies of Hartree–Fock orbitals from PySCF 2.15.1. Those are in def2-TZVP. The level with the largest share (94%) of the orbital that ωB97X-D3(BJ)'s ion lacks is moved to ωB97M-V's vertical ionisation energy, as is any that lies above that, and the others keep Hartree–Fock's energies, which are often too deep. The rates depend strongly on those levels, so they're rougher than the peak. It's the total over all the ions that a collision gives, but leaves out excitation followed by autoionisation. Orbitals of like energies are listed together. Atoms beyond Ne have that basis uncontracted, and SBKJC core potentials, after Huo and Kim (Chem. Phys. Lett. 319, 576). Ionisation from those cores is left out.", "on_G₀W₀'s_levels": "The same sum, on ωB97X-D3(BJ)'s orbitals in that basis, with their binding energies from PySCF's G₀W₀ (density-fitted, by analytic continuation), and with no level moved. Each estimates a band of the photoelectron spectrum, without spin–orbit coupling, though beyond about 20 eV a real band often breaks up into satellites. Levels that DFT puts deeper than 40 eV only keep DFT's energies, and are marked so. A level's make-up is Löwdin's, in the free atoms' orbitals. Each spin has levels of its own, which only roughly stand for the ion's multiplets.", "dipole_and_polarisability": "ωB97M-V without its VV10 term, in PySCF, with all electrons in x2c-TZVPPall and diffuse functions. The polarisability is the electronic part alone, from the dipole in small static fields."}, "checks_against_measurements": ["On 13 measured peak cross sections of main-group molecules (etchants, CO2 and halides of Si, Ga, Ge and Sn), BEB on Hartree–Fock's levels is off by a mean of 1.54 Å² (20.6%), and it misses the limits that were set beforehand (20% in values, 50% in their differences, and 85% of those with the right sign). Its mean signed error is -9.8%, and its largest is 3.71 Å². Its differences between related molecules are 38% off, and 10 of the 11 that are clearly not zero have the right sign. On those 13, BEB on G₀W₀'s levels is off by 22.7%, and misses the limits too. On 7 more (alcohols, oxides of nitrogen and C2H2), which are too few to judge, the two are off by 12.5% and 20.6%, or 16.1% and 19.5% with a rough value for SiMe4.", "The rates, and the cross sections away from the peak, aren't checked.", "On 240 measured photoelectron bands up to 20 eV, of 50 small closed-shell molecules with no metal (matched in order), G₀W₀ is off by a mean of 0.24 eV (1.6%) and at most 1.0 eV, which passes the limit of 3% that was set beforehand. On 58 measured first bands of closed shells, many with heavy atoms, G₀W₀ is off by a mean of 0.15 eV (1.3%) and at most 0.5 eV, which passes the limit of 3% that was set beforehand. Radicals' aren't checked.", "On 16 measured polarisabilities (of hydrides, halides, three metallocenes and OsO4), ωB97M-V is off by a mean of 0.31 Å³ (3.6%), which passes the limit of 6% that was set beforehand, as do its trends. It had no case like this one, so this counts as unchecked."], "vertical_ionisation_energy_eV": {"ωB97M-V": 7.46, "PBE0-D3(BJ)": 7.59, "r²SCAN-D4": 7.61, "B2GP-PLYP-D3(BJ)": 7.49, "CCSD(T)": 7.5}, "Hartree–Fock_orbitals_[binding_eV,kinetic_eV,electrons]": [[8.2, 13.5, 1, "moved to the ionisation energy"], [10.2, 12.5, 3], [10.3, 12.6, 1], [10.9, 18.4, 1], [11.6, 19.1, 1], [13.3, 15.1, 1], [14.4, 14.3, 1], [15.1, 24.9, 4], [24.0, 10.4, 2], [25.4, 31.5, 2], [305.0, 435.9, 2]], "BEB_cross_section_Å²": {"8 eV": 0.116, "10 eV": 0.547, "12 eV": 1.73, "15 eV": 3.69, "20 eV": 6.73, "30 eV": 10.0, "50 eV": 11.9, "70 eV": 11.7, "100 eV": 10.7, "200 eV": 7.76, "500 eV": 4.26, "1000 eV": 2.52}, "its_peak": {"eV": 55, "Å²": 11.9}, "BEB_rate_coefficient_for_Maxwellian_electrons_m³_per_s": {"kT = 2 eV": {"value": 9.1e-16, "with_the_methods'_highest_and_lowest_ionisation_energies": [8.5e-16, 9.1e-16]}, "kT = 3 eV": {"value": 5.4e-15, "with_the_methods'_highest_and_lowest_ionisation_energies": [5.2e-15, 5.4e-15]}, "kT = 5 eV": {"value": 2.7e-14, "with_the_methods'_highest_and_lowest_ionisation_energies": [2.6e-14, 2.7e-14]}, "kT = 10 eV": {"value": 1.1e-13, "with_the_methods'_highest_and_lowest_ionisation_energies": [1.1e-13, 1.1e-13]}}, "on_G₀W₀'s_levels": {"G₀W₀_levels_[binding_eV,kinetic_eV,electrons,make-up]": [[7.9, 14.2, 1, "35% Al 3p, 29% Al 3s"], [9.9, 13.0, 3, "91% I 5p"], [10.0, 12.5, 1, "93% I 5p"], [10.6, 19.1, 1, "45% I 5p, 35% C 2p"], [11.1, 19.7, 1, "46% I 5p, 36% C 2p"], [12.8, 14.8, 1, "32% I 5p, 31% C 2p"], [13.5, 14.2, 1, "35% Al 3s, 31% C 2p"], [14.4, 25.1, 4, "58% C 2p, 36% H 1s"], [21.0, 15.5, 2, "68% I 5s"], [22.1, 27.4, 2, "41% C 2s, 31% H 1s"], [279.1, 435.5, 2, "99% C 1s", "DFT's"]], "BEB_cross_section_Å²": {"8 eV": 0.0234, "10 eV": 0.42, "12 eV": 1.77, "15 eV": 3.94, "20 eV": 7.13, "30 eV": 10.7, "50 eV": 12.6, "70 eV": 12.3, "100 eV": 11.3, "200 eV": 8.17, "500 eV": 4.48, "1000 eV": 2.64}, "its_peak": {"eV": 54, "Å²": 12.6}, "BEB_rate_coefficient_for_Maxwellian_electrons_m³_per_s": {"kT = 2 eV": 8.6e-16, "kT = 3 eV": 5.4e-15, "kT = 5 eV": 2.8e-14, "kT = 10 eV": 1.2e-13}, "agreement": "Its first level, at 7.87 eV, is 5% above ωB97M-V's vertical ionisation energy without its spin–orbit shift. Its peak is 6% above that on Hartree–Fock's levels, and its rate at kT = 3 eV is 1% above theirs."}, "in_ωB97M-V": {"dipole_moment_D": 2.05, "mean_polarisability_Å³": 13.0}, "atoms_in_ωB97X-D3(BJ)_Å": "Al 0.000 0.000 0.000; C 1.034 1.665 0.103; H 1.292 1.985 -0.912; H 0.503 2.476 0.604; H 1.970 1.470 0.636; I 1.133 -1.912 -1.101", "run_times": ["ωB97X-D3(BJ) relaxations of a neutral species, with its vibrations, and its single points in four functionals and with spin–orbit coupling, and its ions at that structure, its Hartree–Fock orbitals and its dipole in small fields, in PySCF (6 atoms): 317 s on 4 vCPUs (AMD EPYC).", "ωB97X-D3(BJ) single points of a neutral and its cation, with the neutral's Hartree–Fock orbitals and G0W0 levels, in PySCF (6 atoms): 43 s on 4 vCPUs (Intel Xeon)."]}